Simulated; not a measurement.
{"formula": "CaNpCl6", "space_group": "C2/m", "property": "effective masses", "method": {"name": "r²SCAN+rVV10 without spin–orbit coupling or phonons, as the bare bands' conductivity masses, averaged over each edge's carriers at 300 K", "program": "The DFT code and BoltzTraP2 26.3.1"}, "notes": ["A carrier's mass is the harmonic mean over directions.", "The distance to the next band is the least at one k-point, among the states within 0.1 eV of the edge.", "The masses are averaged over magnetic domains.", "The moments are held in their order, which a real crystal may have lost at 300 K. Another order, even of nearly the same energy, can halve or double a heavy mass.", "Values are capped at 50 mₑ. A heavier mass is only rough, and the interpolation's noise can make it far too light.", "In reality an actinide's 5f bands are much changed by spin–orbit coupling and by correlation, which are left out, so the figures for any edge that is made of them are only a rough guide.", "The remaining notes are on the crystal's structure and ground state.", "A partly filled 5f shell has several states in r²SCAN, and a calculation can end in one that is up to 0.1 eV per atom above the lowest, with another gap and another ranking of the magnetic orders.", "The ground state's moments on neptunium are the spins alone, without the orbital moments that spin–orbit coupling brings. The real moments on neptunium, and their order, may be quite different, or they may vanish.", "r²SCAN puts the filled 5f levels of neptunium too high and the empty ones too low, so the real gap may be much wider than r²SCAN's, as it was by 1.5 to 2 eV in our tests of three dioxides.", "With spin–orbit coupling a gap in r²SCAN+rVV10 is usually too narrow, so it needn't be nearer the real one than the gap without.", "r²SCAN+rVV10 can choose the wrong magnetic order, or give one to a crystal that really has none."], "caution": "Some of these results are doubtful; see the notes after them.", "values": {"electron_mass_mₑ": 11, "electron_masses_by_direction_mₑ": {"along [101]": 4.0, "along [10−1]": 39, "along b": "over 50"}, "electron_mass_within_layers_mₑ": 7.2, "electron_density_of_states_mass_mₑ": 14, "effective_density_of_conduction_states_at_300_K_per_cm3": 1.3e+21, "distance_to_the_next_conduction_band_of_its_spin_eV": 0.0, "hole_mass_mₑ": "over 50", "hole_masses_by_direction_mₑ": {"at 4° from [101]": 40, "along b": 46, "at 4° from [10−1]": "over 50"}, "hole_mass_within_layers_mₑ": "over 50", "hole_density_of_states_mass_mₑ": 24, "effective_density_of_valence_states_at_300_K_per_cm3": 2.9e+21, "distance_to_the_next_valence_band_of_its_spin_eV": 0.0}, "structure": {"cell": {"a": 6.673, "b": 10.892, "c": 6.647, "beta": 105.91}, "sites": [["Ca", "2a", 0, 0, 0], ["Np", "2d", 0, 0.5, 0.5], ["Cl", "4i", 0.2471, 0, 0.7358], ["Cl", "8j", 0.2343, 0.3374, 0.7453]], "relaxed_in": "r²SCAN+rVV10", "starting_structure": "a calculated one from the Alexandria database"}, "ground_state": {"method": "r²SCAN+rVV10", "program": "dft", "energy_above_hull_meV_per_atom": 15, "magnetic_order": "antiferromagnetic"}, "notes_on_the_results": {"notes": ["Electrons: 3.97 mₑ along [101], 39.0 along [10−1] and 290 along b, with a harmonic mean of 10.7. Within the layers the mass runs from 3.97 mₑ along [101] to 39.0 along [10−1], with a harmonic mean of 7.21. Their density-of-states mass, with all bands and valleys, is 13.5 mₑ. At the edge's own wavevector, the next band of its spin lies 0.07 eV higher. Among the states within 0.1 eV of the edge, that vertical distance falls to zero.", "Holes: 40.5 mₑ at 4° from [101], 46.2 along b and 170 at 4° from [10−1], with a harmonic mean of 57. Within the layers the mass runs from 40.5 mₑ at 4° from [101] to 170 at 4° from [10−1], with a harmonic mean of 65, or 44.8 with the heavier counted as 50. Their density-of-states mass, with all bands and valleys, is 23.7 mₑ. At the edge's own wavevector, the next band of its spin lies 0.05 eV lower. Among the states within 0.1 eV of the edge, that vertical distance falls to zero.", "The gap of these bands, 1.75 eV, is well under HSE06's, 3.56, so their edges may be other states than the real ones, or have other shapes.", "The magnetic cell is twice as large as the crystal's primitive cell. That folds the bands, so the next band can be the same one, brought from another wavevector.", "The remaining notes are on the crystal's structure and ground state.", "Another structure of this formula, one from Alexandria in space group R-3, lies 15 meV per atom below the crystal."], "on_the_method": {"known_error": "We have no test on magnets or on bands as narrow as its electrons' and holes', whose masses depend strongly on the functional, and whose real carriers often hop as small polarons."}}, "run_times": {"this_property": ["r²SCAN+rVV10 single point with band energies, 4 runs (16 atoms, 90 k-points, spin-polarised): from 2.4 min to 8.7 min (both of those: bands at 320 k-points) on 16 vCPUs, summing to 19 min.", "BoltzTraP2, band interpolation and Boltzmann transport (16 atoms, 14 bands, 316 irreducible k-points): 6 s on 4 vCPUs (AMD EPYC).", "Together these used 5.0 vCPU-hours."]}}